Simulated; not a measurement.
{"formula": "Ta5Nb6Pd", "space_group": "Immm", "property": "Bader charges", "method": {"name": "r²SCAN, with Bader's analysis of the density", "program": "our DFT code", "known_error": "In our tests on over 100 crystals, our DFT code's and VASP's mean charges of an element differed by 0.01 e in the median, and by about 0.3 e at most, in perchlorates, where our DFT code's match a calculation with all the electrons."}, "notes": ["Sites are numbered by element in the order of the structure's list, and are given only where an element's atoms differ by 0.05 e or more.", "A Bader charge is not an oxidation state: in a salt it's usually smaller, and in an alloy it also counts how the atoms share the space.", "Our own script averages the atoms' charges, and gives any maximum of the density on a bond between two like atoms of a non-metal or metalloid to those atoms.", "Electrons between the atoms, as in an electride, count as an atom's unless the density has a maximum there.", "The values leave out spin–orbit coupling."], "structure": {"cell": {"a": 4.71, "b": 6.569, "c": 13.758}, "sites": [["Ta", "2a", 0, 0, 0], ["Ta", "4i", 0, 0, 0.3321], ["Ta", "4j", 0.5, 0, 0.1652], ["Nb", "4h", 0, 0.2511, 0.5], ["Nb", "8l", 0, 0.2484, 0.1673], ["Pd", "2d", 0.5, 0, 0.5]], "relaxed_in": "r²SCAN", "starting_structure": "a calculated one from the Alexandria database"}, "values": {"mean_charges_e": {"Ta": -0.07, "Nb": 0.27, "Pd": -1.29}, "charges_of_unlike_sites_e": {"Ta1": -0.1, "Ta2": -0.13, "Ta3": 0.01, "Nb1": 0.31, "Nb2": 0.25}, "mean_basin_volumes_Å3": {"Ta": 18.5, "Nb": 16.7, "Pd": 20.3}}, "ground_state": {"method": "r²SCAN", "program": "our DFT code", "energy_above_hull_meV_per_atom": 37, "magnetic_order": "none"}, "run_times": {"this_property": ["Our DFT code, r²SCAN single point with Bader charges (12 atoms, 432 k-points): 18 s on 16 vCPUs (AMD EPYC)."]}}